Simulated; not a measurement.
{"formula": "Gd5AgS8", "space_group": "I-4", "property": "magnetic ground state among collinear orders", "method": {"name": "r²SCAN", "program": "dft", "known_error": "On compounds whose moments are Gd's in our tests, it told rightly whether a magnet has a net moment or is an antiferromagnet in 74 of 88, and gave a net moment to 14 of the 68 antiferromagnets. Its competing phases and elements may have used any of our builds. Put on one zero, their energies agreed within 0.13 meV per atom in nine of ten, but about one magnetic run in fifty ended in another state."}, "notes": ["The moments are spins alone, and a site's is that within a sphere whose radius is about 0.4 of its atom's shortest bond.", "A label such as Gd1 counts that element's sites, in the structure's order.", "The gap in r²SCAN is typically 20 to 30% too narrow, by our tests."], "caution": "Some of these results are doubtful; see the notes after them.", "values": {"magnetic_order": "ferrimagnetic", "kind_of_order_is_decided_in_this_method": false, "net_moment_μB_per_formula_unit": 7.0, "magnetisation_T": 0.27, "site_moments_μB": {"Gd1": 6.97, "Gd2": [6.97, -6.97]}, "list_of_orders": [{"order": "the ground state's order (spins opposed in half of the Gd1–Gd2 pairs at 3.86 Å, half at 4.00 Å, all of the Gd2–Gd2 pairs at 5.63 Å, all at 5.70 Å and half of the Gd1–Gd2 pairs at 5.73 Å)", "energy_meV_per_magnetic_atom": -4.0}, {"order": "spins opposed in 3/4 of the Gd1–Gd2 pairs at 3.86 Å, 3/4 at 4.00 Å, half of the Gd2–Gd2 pairs at 5.63 Å, half at 5.70 Å and 3/4 of the Gd1–Gd2 pairs at 5.73 Å", "energy_meV_per_magnetic_atom": -2.9}, {"order": "spins opposed in half of the Gd1–Gd2 pairs at 3.86 Å, none at 4.00 Å, half of the Gd2–Gd2 pairs at 5.63 Å, half at 5.70 Å and all of the Gd1–Gd2 pairs at 5.73 Å", "energy_meV_per_magnetic_atom": -2.8}, {"order": "parallel spins", "energy_meV_per_magnetic_atom": 0}]}, "structure": {"cell": {"a": 8.392, "c": 8.44}, "sites": [["Ag", "2a", 0, 0, 0], ["Gd", "2c", 0, 0.5, 0.25], ["Gd", "8g", 0.1345, 0.2521, 0.632], ["S", "8g", 0.0679, 0.3197, 0.949], ["S", "8g", 0.0739, 0.1862, 0.3184]], "relaxed_in": "r²SCAN", "starting_structure": "a calculated one from the Materials Project"}, "ground_state": {"method": "r²SCAN", "program": "dft", "energy_above_hull_meV_per_atom": 27}, "notes_on_the_results": {"notes": ["By their coarse meshes of k-points, the list's energies can be several meV off.", "The magnetic order is undecided, since most of the net moment is that of Gd spins, alone or in chains or layers, on which the other spins' couplings largely cancel, and no order was obtained that differs only in that these alternate. The values are for the one that ends lowest. Spins are opposed in half of the Gd1–Gd2 pairs at 3.86 Å and in all of the Gd2–Gd2 pairs at 3.90 Å. The pairs that S bridges at over 140° are Gd–S–Gd at 5.63 Å (156°) and 5.70 Å (163°), all opposed; and Gd–S–Gd at 5.73 Å (162°) and 5.82 Å (164°), half opposed.", "This is the lowest state found from 11 collinear starts. The list's distances and energies, per Gd, are from rougher runs with fewer k-points, on the structure relaxed from parallel spins. With the full k-points, and relaxed only where that promised a gain, this state lies 4.0 meV per Gd below parallel spins. Relaxing this order promised next to no gain, so its structure is the one to which the parallel start relaxed. The list leaves out further states, from −2.6 up."]}}